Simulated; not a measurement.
{"formula": "ScPtP", "space_group": "Pnma", "property": "electric field gradients and quadrupole couplings", "method": {"name": "r²SCAN", "program": "dft", "known_error": "In our tests on 74 crystals, 83 quadrupole couplings of various elements lay typically 10% from the measured ones, and within 25% four times in five, though small ones can be far off."}, "notes": ["The gradients are for atoms at rest. Vzz is the tensor's principal value of largest size. A coupling is the size of eQVzz/h, for the isotope's tabulated quadrupole moment Q (Stone, IAEA, INDC(NDS)-0833, 2021).", "Spin–orbit coupling is left out, which can move the gradients at and beside Pt. In our tests it moved some heavy elements' by next to nothing, and Bi's in Bi₂Se₃ by over half."], "caution": "Some of these results are doubtful; see the notes after them.", "values": {"sites": {"Sc": {"Vzz_1e21_V_per_m2": -1.39, "asymmetry": 0.75, "Vzz_axis": "along c", "isotope": "45Sc", "quadrupole_coupling_size_MHz": 7.41, "highest_NQR_line_MHz": 1.49}, "Pt": {"Vzz_1e21_V_per_m2": null}, "P": {"Vzz_1e21_V_per_m2": 4.72, "asymmetry": 0.59}}}, "structure": {"cell": {"a": 6.675, "b": 3.829, "c": 7.412}, "sites": [["Sc", "4c", 0.032, 0.25, 0.1817], ["Pt", "4c", 0.1557, 0.25, 0.5596], ["P", "4c", 0.2424, 0.25, 0.8742]], "relaxed_in": "r²SCAN", "starting_structure": "a calculated one from the Materials Project"}, "ground_state": {"method": "r²SCAN", "program": "dft", "energy_above_hull_meV_per_atom": 0, "magnetic_order": "none"}, "notes_on_the_results": {"notes": ["In 10²¹ V/m², Vzz comes out as +9.79 (asymmetry 0.84) at Pt. That isn't given as a value, since it's what is left of large parts that cancel, on which our codes have disagreed.", "At P, a coarser mesh of k-points may change the gradient by up to a quarter, or by 0.04 × 10²¹ V/m² where it is small.", "Where the asymmetry is near 1, Vzz's sign and axis say little.", "The remaining notes are on the crystal's structure and ground state.", "Learned potentials relaxed some other structures of this formula and put them higher, and DFT didn't calculate them, so one may still be lower."]}, "run_times": {"this_property": ["r²SCAN single point with electric field gradients, 2 runs (12 atoms): 7 s (480 k-points) and 8 s (1,008 k-points) on 16 vCPUs (AMD EPYC)."]}}